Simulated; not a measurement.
{"formula": "Ba8W3Re2O24", "space_group": "R-3m", "property": "lattice thermal conductivity", "of": {"temperature_K": 300}, "method": {"name": "harmonic phonons by finite displacements in r²SCAN", "program": "Our DFT code for the forces and phonopy 4.13 for the interpolation, with our own scripts for the force constants and sums", "known_error": "In our tests of r²SCAN, 11 of 136 crystals with a measured structure had an imaginary mode, and in 7 crystals whose lowest mode was at 20i to 73i cm⁻¹, VASP's lay within 9 cm⁻¹ of it."}, "notes": ["The electrons are smeared by 0.15 eV, which weakens any anomaly that comes from the Fermi surface.", "In a metal an imaginary mode can depend on the functional: in our test on a compound without moments, one of about 70i cm⁻¹ in r²SCAN was a real 75 in PBEsol.", "The k-points can move a metal's low modes far: in our tests a denser mesh raised one by half in one metal, and made a large imaginary one real in another.", "The values leave out spin–orbit coupling."], "caution": "Some of these results are doubtful; see the notes after them.", "values": {"conductivity_W_per_m_K": null}, "structure": {"cell": {"a": 5.742, "c": 57.179}, "sites": [["Ba", "6c", 0, 0, 0.1493], ["Ba", "6c", 0, 0, 0.2288], ["Ba", "6c", 0, 0, 0.3151], ["Ba", "6c", 0, 0, 0.385], ["W", "3a", 0, 0, 0], ["W", "6c", 0, 0, 0.0826], ["Re", "6c", 0, 0, 0.4608], ["O", "18h", 0.1544, 0.8456, 0.4778], ["O", "18h", 0.1588, 0.8412, 0.9314], ["O", "18h", 0.1594, 0.8406, 0.019], ["O", "18h", 0.1632, 0.8368, 0.5589]], "relaxed_in": "r²SCAN", "starting_structure": "a calculated one from the Materials Project"}, "ground_state": {"method": "r²SCAN", "program": "our DFT code", "energy_above_hull_meV_per_atom": 48, "magnetic_order": "none"}, "notes_on_the_results": {"notes": ["No conductivity was calculated, since the Boltzmann equation needs every phonon to be real.", "The imaginary modes weren't calculated again with more k-points, although too few can make one where the bands are steep.", "There are imaginary modes at 4 of the 4 wavevectors that were calculated. The lowest calculated mode is 89i cm⁻¹ at Γ. It has 72% of its kinetic energy on O and 26% on W, and moves the atoms mostly perpendicular to c. O moves furthest. So the crystal, as calculated, would distort at 0 K, unless zero-point motion prevents it. Heat can make such a structure stable, which harmonic phonons can't show."]}, "run_times": {"this_property": ["Our DFT code, r²SCAN single point, 114 runs: from 25 s (37 atoms, 128 k-points) to 6.8 min (74 atoms, 64 k-points) on 16 vCPUs (Intel Xeon), summing to 6.2 h.", "phonopy, phonon spectrum and thermal properties from given force constants (37 atoms): 4 s on 4 vCPUs (Intel Xeon).", "phonopy, phonon density of states from given force constants (37 atoms): 2 s on 4 vCPUs (Intel Xeon).", "Together these used 99 vCPU-hours."]}}